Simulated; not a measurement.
{"formula": "Ba6BiSb2As", "space_group": "P2_1/c", "property": "relaxed structure and formation energy", "method": {"name": "r²SCAN+rVV10", "program": "dft"}, "notes": ["A learned potential took the relaxation's first steps, and DFT finished it. No distortion of lower symmetry was looked for, except any that an order of spins or orbitals brings, so the crystal may be unstable against one.", "The values with spin–orbit coupling rest on a further run, with no atom moved. All the others leave it out.", "The hull is built from a list of measured and predicted phases of these elements, in the same method. Most of those were relaxed by a learned potential and then loosely by DFT, which in a few left the potential's cell as it was.", "Without spin–orbit coupling, which lowers free atoms of Tl, Pb, Bi and Po, the cohesive energy is too high.", "A label such as Ba1 counts that element's sites, in the structure's order.", "Our list of phases has no other structure of this formula, so none was compared.", "Without spin–orbit coupling, the gap in r²SCAN+rVV10 of a compound of Pb, Bi or Po can be far wider than the real one, as it is in PbTe and Bi₂Te₃.", "With spin–orbit coupling a gap in r²SCAN+rVV10 is usually too narrow, so it needn't be nearer the real one than the gap without."], "values": {"formation_energy_eV_per_atom": -1.209, "energy_above_hull_meV_per_atom": 78, "cohesive_energy_eV_per_atom": 3.66, "band_gap_eV": 0.97, "gap_is_direct": true, "least_direct_gap_eV": 0.97, "density_g_per_cm3": 4.87, "volume_Å3_per_atom": 46.08, "magnetic_order": "none", "formation_energy_with_spin_orbit_eV_per_atom": -1.209, "band_gap_with_spin_orbit_eV": 0.74, "least_direct_gap_with_spin_orbit_eV": 0.77, "dimensions_of_bonding": 3, "is_polar": false, "nearest_neighbours_Å": {"Ba–As": 3.19, "Ba–Bi": 3.4, "Ba–Sb": 3.45}, "neighbours": {"Ba1": "1 As at 3.19 Å, 1 Bi at 3.46 Å, 3 Sb (1 at 3.49, 1 at 3.88 and 1 at 4.29 Å) and 1 Ba at 4.24 Å", "Ba2": "1 As at 3.28 Å, 1 Bi at 3.40 Å, 3 Sb (1 at 3.51, 1 at 3.85 and 1 at 4.39 Å) and 2 Ba at 4.24 and 4.30 Å", "Ba3": "1 As at 3.23 Å, 1 Bi at 3.43 Å and 2 Sb at 3.45 and 3.51 Å [BaAsBiSb₂, with angles of 89 to 141°]", "Bi": "6 Ba (2 at 3.40, 2 at 3.43 and 2 at 3.46 Å) [octahedron, angles 81 to 99°]", "Sb": "8 Ba at 3.45 to 4.39 Å", "As": "6 Ba (2 at 3.19, 2 at 3.23 and 2 at 3.28 Å) [AsBa₆ octahedron, angles 83 to 97°]"}, "lowest_mixture_of_other_formulas": [{"formula": "Ba3Sb2", "space_group": "Pnma", "share_of_atoms": 0.5, "formation_energy_eV_per_atom": -1.299, "structure_is_from": "our own calculations"}, {"formula": "Ba3BiAs", "space_group": "Pnma", "share_of_atoms": 0.5, "formation_energy_eV_per_atom": -1.274, "structure_is_from": "our own calculations"}], "energy_above_that_mixture_meV_per_atom": 78}, "structure": {"cell": {"a": 8.479, "b": 9.132, "c": 14.574, "beta": 125.24}, "sites": [["Ba", "4e", 0.1235, 0.1783, 0.4311], ["Ba", "4e", 0.2503, 0.6949, 0.4245], ["Ba", "4e", 0.4116, 0.0799, 0.2588], ["Bi", "2a", 0, 0, 0], ["Sb", "4e", 0.2195, 0.0818, 0.748], ["As", "2d", 0.5, 0, 0.5]], "relaxed_in": "r²SCAN+rVV10", "before_relaxation": {"source": "a calculated one from the Alexandria database", "space_group": "P2_1/c", "cell": {"a": 8.535, "b": 9.192, "c": 14.771, "beta": 124.7}, "sites": [["Ba", "4e", 0.1234, 0.1768, 0.4317], ["Ba", "4e", 0.2475, 0.6953, 0.422], ["Ba", "4e", 0.4097, 0.0778, 0.2588], ["Bi", "2a", 0, 0, 0], ["Sb", "4e", 0.2166, 0.0824, 0.7464], ["As", "2d", 0.5, 0, 0.5]]}}, "notes_on_the_results": {"notes": ["The formation energy is relative to bcc Ba, rhombohedral Bi, rhombohedral Sb and grey As.", "No moments survive from a start with parallel spins.", "The band gap is direct, at Γ.", "Spin–orbit coupling changes the gap by at most a third, and on average narrows the direct gaps by under a third of the least one, so the bands are taken not to be inverted by it."], "on_the_method": {"known_error": "On compounds with a large volume per atom in our tests, it missed measured formation enthalpies by 0.06 eV per atom and volumes by 1.7% on average. Its competing phases and elements may have used any of our builds. Put on one zero, their energies agreed within 0.13 meV per atom in nine of ten, but about one magnetic run in fifty ended in another state."}}, "run_times": {"relaxation_and_ground_state": ["The learned potential PET-MAD, first guess at the structure, which DFT may not use (20 atoms): 13 s on 4 vCPUs (AMD EPYC).", "r²SCAN+rVV10 single point, 2 runs (20 atoms): 11 s (18 k-points) and 12 s (12 k-points, spin-polarised) on 16 vCPUs (AMD EPYC).", "r²SCAN+rVV10 relaxation, 2 runs (20 atoms): 24 s (54 k-points, 2 steps) and 38 s (24 k-points, 9 steps) on 16 vCPUs (AMD EPYC).", "r²SCAN+rVV10 single point with band energies, 2 runs (20 atoms, 24 k-points): 30 s (bands at 27 k-points) and 53 s (bands at 78 k-points) on 16 vCPUs (AMD EPYC).", "r²SCAN+rVV10+SOC single point with band energies, 2 runs (20 atoms, 18 k-points): 39 s (bands at 11 k-points) and 55 s (with a search for the band edges over many further k-points) on 16 vCPUs (AMD EPYC).", "Together these used 71 vCPU-minutes."]}}